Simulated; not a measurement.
{"formula": "Rb8Au5Br", "space_group": "I-4", "property": "relaxed structure and formation energy", "method": {"name": "r²SCAN", "program": "our DFT code", "known_error": "On alloys and other crystals with few anions or none in our tests, it missed measured formation enthalpies by 0.05 eV per atom and volumes by 1.5% on average. Its competing phases and elements may have used any of our builds. Put on one zero, their energies agreed within 0.13 meV per atom in nine of ten, but about one magnetic run in fifty ended in another state."}, "notes": ["A learned potential took the relaxation's first steps, and DFT finished it. No distortion of lower symmetry was looked for, except any that an order of spins or orbitals brings, so the crystal may be unstable against one.", "The values with spin–orbit coupling rest on a further run, with no atom moved. All the others leave it out. In our tests on six compounds, our DFT code and VASP differed by 0.01 eV per atom on average in the coupling's effect on the formation energy.", "The hull is built from a list of measured and predicted phases of these elements, in the same method. Most of those were relaxed by a learned potential and then loosely by DFT, which in a few left the potential's cell as it was.", "In our tests the cohesive energies of 22 transition metals missed by 0.4 eV per atom on average, and a compound carries its elements' errors in proportion.", "The states at the Fermi level are averaged over about 0.1 eV.", "A label such as Rb1 counts that element's sites, in the structure's order.", "The formation energy is relative to bcc Rb, fcc Au and solid Br₂.", "Our list of phases has no other structure of this formula, so none was compared."], "values": {"formation_energy_eV_per_atom": -0.489, "energy_above_hull_meV_per_atom": 36, "cohesive_energy_eV_per_atom": 2.23, "band_gap_eV": 0.0, "states_at_fermi_level_per_eV_per_atom": 0.67, "unenhanced_sommerfeld_coefficient_mJ_per_K2_per_mol_of_atoms": 1.58, "density_g_per_cm3": 5.23, "volume_Å3_per_atom": 39.62, "magnetic_order": "none", "formation_energy_with_spin_orbit_eV_per_atom": -0.452, "band_gap_with_spin_orbit_eV": 0.0, "states_at_fermi_level_with_spin_orbit_per_eV_per_atom": 0.66, "dimensions_of_bonding": 3, "is_polar": false, "nearest_neighbours_Å": {"Rb–Au": 3.47, "Rb–Br": 3.49}, "neighbours": {"Rb1": "5 Au at 3.47 to 3.72 Å, 1 Br at 3.49 Å and 3 Rb (2 at 3.94 and 1 at 3.95 Å)", "Rb2": "5 Au at 3.48 to 3.69 Å, 1 Br at 3.70 Å and 3 Rb (1 at 3.94 and 2 at 3.95 Å)", "Au1": "8 Rb (4 at 3.50 and 4 at 3.66 Å)", "Au2": "8 Rb at 3.47 to 3.72 Å", "Br": "8 Rb (4 at 3.49 and 4 at 3.70 Å)"}, "lowest_mixture_of_other_formulas": [{"formula": "Rb5Au4", "space_group": "P2_1/c", "share_of_atoms": 0.514, "formation_energy_eV_per_atom": -0.299, "structure_is_by_analogy": true}, {"formula": "Rb5Au3", "space_group": "P4/ncc", "share_of_atoms": 0.343, "formation_energy_eV_per_atom": -0.255, "structure_is_from": "Alexandria"}, {"formula": "RbBr", "space_group": "Fm-3m", "share_of_atoms": 0.143, "formation_energy_eV_per_atom": -1.989, "structure_is_from": "the Materials Project"}], "energy_above_that_mixture_meV_per_atom": 36}, "structure": {"cell": {"a": 10.363, "c": 10.33}, "sites": [["Rb", "8g", 0.0735, 0.1753, 0.2987], ["Rb", "8g", 0.0753, 0.3248, 0.9475], ["Au", "2a", 0, 0, 0], ["Au", "8g", 0.127, 0.2499, 0.622], ["Br", "2c", 0, 0.5, 0.25]], "relaxed_in": "r²SCAN", "before_relaxation": {"source": "a calculated one from the Alexandria database", "space_group": "I-4", "cell": {"a": 10.543, "c": 10.525}, "sites": [["Rb", "8g", 0.0719, 0.1777, 0.3005], ["Rb", "8g", 0.0734, 0.3226, 0.9457], ["Au", "2a", 0, 0, 0], ["Au", "8g", 0.1268, 0.2494, 0.6225], ["Br", "2c", 0, 0.5, 0.25]]}}, "notes_on_the_results": {"notes": ["The relaxed crystal is itself among the listed phases, one from Alexandria.", "No lower state came from starting with parallel spins.", "Its Fermi level lies about 0.2 eV above a gap of about 2.9 eV, with 2 electrons between them for every 14 atoms."]}, "run_times": {"relaxation_and_ground_state": ["The learned potential PET-MAD, first guess at the structure, which DFT may not use (14 atoms): 11 s on 4 vCPUs (AMD EPYC).", "Our DFT code, r²SCAN single point, 2 runs (14 atoms): 15 s (4×4×4 k-mesh, light settings) and 30 s (3×3×3 k-mesh, spin-polarised) on 4 vCPUs (Intel Xeon).", "Our DFT code, r²SCAN single point, 2 runs (14 atoms, 4×4×4 k-mesh, spin-polarised, light settings): 6 to 12 s each on 16 vCPUs.", "Our DFT code, r²SCAN relaxation, 2 runs (14 atoms): 10 s (192 k-points, 2 steps) and 21 s (72 k-points, 5 steps) on 16 vCPUs.", "Our DFT code, r²SCAN single point with band energies (14 atoms, 96 k-points, bands at 89 k-points): 36 s on 16 vCPUs (Intel Xeon).", "Our DFT code, r²SCAN single point with density of states (14 atoms, 32 k-points, 256-point k-mesh for the density of states): 7 s on 16 vCPUs (AMD EPYC).", "Our DFT code, r²SCAN+SOC single point with density of states (14 atoms, 32 k-points, 256-point k-mesh for the density of states): 4.8 min on 16 vCPUs (Intel Xeon).", "Together these used 1.7 vCPU-hours."]}}